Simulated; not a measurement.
{"formula": "Ce(H2PO2)3·H2O", "space_group": "P-1", "property": "magnetic ordering temperature, exchange couplings and magnons", "method": {"name": "r²SCAN+rVV10 fit to collinear orders' energies, with a classical Monte Carlo", "program": "The DFT code and UppASD 6.0.2", "known_error": "Our tests had too few crystals with such spins to give its error."}, "notes": ["These values belong to the calculated collinear order, which may well not be the real one, and another order would have others.", "The couplings are from the energies of collinear orders, with the relaxed crystal held. 16 runs were made, in cells of up to 76 atoms. The k-meshes have 12 to 36 points.", "The Curie–Weiss temperature is much rougher than an ordering temperature, and can have the wrong sign where couplings compete.", "With the same couplings, quantum spins S would have mean-field and Curie–Weiss temperatures (S + 1)/S times as large as these classical ones.", "The remaining notes are on the crystal's structure and ground state.", "r²SCAN leaves the 4f electron of trivalent Ce at the Fermi level, which can make an insulator a metal. A partly filled 4f shell has several states in r²SCAN, and a calculation can end in one that is up to 0.1 eV per atom above the lowest.", "r²SCAN+rVV10 can choose the wrong magnetic order, or give one to a crystal that really has none."], "caution": "The crystal's structure or ground state is in some doubt; see the notes after the results.", "structure": {"cell": {"a": 7.096, "b": 7.941, "c": 8.68, "alpha": 109.99, "beta": 98, "gamma": 105.84}, "sites": [["Ce", "2i", 0.1517, 0.3132, 0.3726], ["H", "2i", 0.0561, 0.3553, 0.8787], ["H", "2i", 0.1922, 0.7907, 0.4685], ["H", "2i", 0.1751, 0.9958, 0.5483], ["H", "2i", 0.2288, 0.1707, 0.9155], ["H", "2i", 0.3545, 0.6539, 0.9216], ["H", "2i", 0.3744, 0.8867, 0.8319], ["H", "2i", 0.4549, 0.8614, 0.2539], ["H", "2i", 0.4486, 0.5653, 0.1246], ["P", "2i", 0.0337, 0.1866, 0.9068], ["P", "2i", 0.3543, 0.6927, 0.7748], ["P", "2i", 0.4675, 0.7018, 0.2866], ["O", "2i", -0.0103, 0.2173, 0.0782], ["O", "2i", 0.1176, 0.9788, 0.2451], ["O", "2i", 0.1377, 0.8698, 0.5523], ["O", "2i", 0.1513, 0.5706, 0.6466], ["O", "2i", 0.285, 0.63, 0.3482], ["O", "2i", 0.323, 0.2443, 0.603], ["O", "2i", 0.4646, 0.337, 0.2882]], "relaxed_in": "r²SCAN+rVV10", "starting_structure": "a measured one from the Crystallography Open Database"}, "values": {"curie_temperature_K": null}, "ground_state": {"method": "r²SCAN+rVV10", "program": "dft", "energy_above_hull_meV_per_atom": 54, "magnetic_order": "ferromagnetic", "kind_of_order_is_decided_in_this_method": false}, "notes_on_the_results": {"notes": ["Because of the f moments of Ce, none of the figures below is given as a value.", "They are fitted to E = −Σ J e·e over pairs of unit vectors, so a positive J favours parallel spins. There are 7 couplings, out to 8.2 Å, which take in those of longer bonds. Of the couplings, 1 is too small to tell from none, and taken as none. The fit misses the energies by 0.00 meV per spin, where those energies span 0.12 meV per spin. The spins are Ce 1.0 μB, by the orders' net moments. Spin–orbit coupling is left out, and the functional describes the f moments of Ce badly, so what follows may be far from the truth.", "The chief couplings in meV, each with the first atom's number of such neighbours: Ce–Ce +0.09 (1 at 4.32 Å), +0.03 (1 at 4.75 Å), 0.00 (1 at 6.29 Å), 0.00 (2 at 7.10 Å), 0.00 (2 at 7.94 Å), 0.00 (1 at 8.25 Å).", "All of one atom's couplings add up to: Ce +0.13 meV.", "In the model this order is stable against every small turn, so no spiral, canting or other order lies lower.", "In a classical Monte Carlo (UppASD) it orders at 0.09 K, against 0.49 K in mean field. The Curie–Weiss temperature is +0.49 K.", "Magnons, by UppASD's linear spin-wave theory without anisotropy: their band is 0.48 meV wide, and the stiffness D of ħω = Dq² is 0.21 meV Å², the geometric mean of three principal values that run from 0.05 to 1.5. That is an exchange stiffness A of 0.00 pJ/m.", "The remaining notes are on the crystal's structure and ground state.", "The magnetic order is undecided, since the lowest states are too close to rank with confidence.", "Beside the open 4f shell of trivalent Ce, the gap in r²SCAN+rVV10 usually opens at the 4f levels, and one of this size was typically a third of HSE06's in our tests."]}, "run_times": {"this_property": ["r²SCAN+rVV10 single point, 16 runs (spin-polarised): from 3.0 min (38 atoms, 36 k-points) to 9.4 min (76 atoms, 18 k-points) on 16 vCPUs (AMD EPYC), summing to 1.7 h.", "UppASD, classical Heisenberg Monte Carlo temperature scan with the model's ground state and spin waves (2 spins and 8 couplings per cell, supercells of some thousands of spins): 17 s on 16 vCPUs (AMD EPYC).", "Together these used 27 vCPU-hours."]}}